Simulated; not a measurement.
{"formula": "CsI", "space_group": "Pm-3m", "property": "the gap and the moments in a hybrid functional", "method": {"name": "a hybrid functional, starting from the crystal as relaxed in r²SCAN+rVV10", "program": "dft", "settings": {"hybrid": "B3LYP"}, "run_in": "B3LYP", "as_run": ["The DFT code calculated the crystal as relaxed in r²SCAN+rVV10, with no atom moved, in B3LYP, which has 20% exact exchange at every range, with parameters fitted to molecules."], "in_general": "Bands and any moments are made self-consistent in the hybrid from the ground state's magnetic order, with atoms held and without spin–orbit coupling. The less a crystal screens, the more exact exchange it needs. In our tests against 125 nonmagnetic solids' measured gaps, HSE06 was mostly nearer where PBE0 gave under 5 eV, which averaged 0.5 too wide. PBE0 was nearer above. Beyond 6.5 eV both fell short. The DFT code gives the levels and the moments, and our own scripts find the band edges among them.", "caveats": ["Spin–orbit coupling, which is left out, may narrow this gap. In our tests on 207 iodides, pooled over methods from PBE and r²SCAN to hybrids and G₀W₀, it took 0.2 eV off the gap in the median, and up to 0.5."]}, "notes": ["The DFT code calculated the crystal as relaxed in r²SCAN+rVV10, with no atom moved, in B3LYP, which has 20% exact exchange at every range, with parameters fitted to molecules."], "values": {"band_gap_by_B3LYP_in_eV": 5.36}, "structure": {"cell": {"a": 4.537}, "sites": [["Cs", "1a", 0, 0, 0], ["I", "1b", 0.5, 0.5, 0.5]], "relaxed_in": "r²SCAN+rVV10", "starting_structure": "a measured one from the Crystallography Open Database"}, "notes_on_the_results": {"notes": ["Band gap (B3LYP): 5.36 eV, indirect, from M to Γ. The least direct gap is 5.45 eV, at Γ. Spin–orbit coupling, which is left out, may narrow this gap. In our tests on 207 iodides, pooled over methods from PBE and r²SCAN to hybrids and G₀W₀, it took 0.2 eV off the gap in the median, and up to 0.5. r²SCAN+rVV10's own gap is 4.53 eV, and its least direct gap is 4.61 eV."]}, "run_times": {"this_calculation": ["B3LYP single point with band energies (2 atoms, 54 k-points, bands at 2 k-points): 5 s on 16 vCPUs (AMD EPYC)."]}}